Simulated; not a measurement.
{"material": "amorphous B₆₂N₂₉C₉ at 3.236 g/cm³", "nominal_atomic_percent": {"B": 62.0, "C": 9.0, "N": 29.0}, "how_its_cells_were_made": "Learned potentials (NEPs) cooled 6 melts of about 100 atoms (starting temperature 4600 to 4900 K) at 10 to 43 K/ps, at the stated density. Of several coolings of each, the amorphous one of lowest energy was annealed by the learned potential PET-MAD. The amorphous ones were 6 from NEP89. VASP, in r²SCAN+rVV10 without spin, then relaxed each glass's atoms at 0 K. Springs hindered gas molecules from forming while it was hot. The density is an input. So fast a quench leaves far more dangling bonds than a real film has, and the composition may really crystallise or unmix.", "cell": "Number 6 of 6. One cell's values scatter about the glass's.", "atoms_in_the_cell": {"B": 63, "C": 9, "N": 29}, "structure": {"method": "A learned potential's quench, last relaxed in r²SCAN+rVV10 by our DFT code.", "cubic_cell_side_angstrom": 8.497, "positions_angstrom": {"B": [[7.88, 6.34, 6.02], [6.7, 2.64, 1.27], [0.68, 0.15, 0.24], [7.82, 5.78, 3.65], [1.77, 0.19, 2.54], [1.15, 3.76, 0.06], [2.9, 0.09, 7.37], [0.84, 2.11, 7.19], [3.28, 3.61, 1.18], [0.15, 1.7, 1.89], [1.63, 4.48, 1.57], [5.9, 2.57, 5.48], [1.7, 5.22, 7.54], [3.26, 5.05, 4.78], [2.73, 3.8, 2.75], [4.91, 5.37, 2.8], [4.97, 1.05, 3.65], [1.27, 1.8, 5.39], [4.18, 0.28, 1.44], [2.68, 6.74, 1.52], [6.63, 0.18, 0.81], [7.74, 6.85, 8.27], [6.67, 0.52, 3.2], [4.96, 2.89, 1.89], [0.09, 4.87, 7.83], [0.27, 3.39, 1.71], [8.23, 8.1, 4.11], [2.61, 7.54, 5.31], [4.95, 6.72, 0.55], [1.43, 6.33, 3.36], [1.13, 0.14, 5.28], [7.33, 3.42, 3.45], [6.81, 5.18, 1.44], [4.42, 6.39, 6.58], [6.11, 7.44, 2.64], [4.86, 1.59, 7.87], [0.24, 2.52, 3.4], [0.44, 8.26, 6.79], [1.13, 3.89, 3.09], [0.05, 6.92, 1.88], [2.6, 3.87, 7.04], [6.14, 7.88, 6.98], [7.16, 1.45, 7.43], [6.68, 0.76, 4.89], [2.09, 2.39, 3.51], [5.77, 4.7, 5.33], [4.2, 4.82, 0.53], [8.17, 3.32, 7.66], [6.04, 7.12, 4.6], [2.42, 6.6, 7.82], [8.39, 2.73, 5.91], [2.54, 1.79, 0.53], [6.18, 5.29, 7.59], [4.22, 0.23, 4.92], [0.93, 1.11, 3.85], [2.69, 0.78, 5.83], [3.94, 1.84, 5.25], [8.02, 4.3, 6.3], [5.5, 2.96, 0.06], [3.2, 2.32, 2.12], [4.24, 3.88, 6.84], [3.75, 7.44, 3.64], [0.92, 4.51, 5.26]], "C": [[2.31, 3.9, 5.48], [3.12, 7.98, 2.27], [0.58, 5.47, 6.41], [7.51, 6.77, 4.66], [6.04, 3.63, 4.27], [2.64, 2.57, 4.94], [5.62, 8.22, 5.53], [5.1, 3.88, 3.17], [2.62, 6.42, 4.31]], "N": [[7.12, 1.84, 5.88], [0.54, 5.02, 3.87], [5.3, 5.47, 1.37], [5.12, 6.67, 3.54], [4.74, 2.43, 6.36], [3.29, 7.21, 6.64], [3.79, 4.53, 3.43], [7.13, 1.25, 1.83], [4.47, 1.54, 2.35], [5.48, 7.89, 1.33], [1.31, 0.97, 1.28], [0.07, 0.96, 7.63], [1.45, 5.98, 1.8], [5.12, 4.28, 7.96], [3.5, 6.3, 0.44], [1.61, 7.89, 7.86], [0.66, 7.65, 2.98], [6.11, 0.57, 7.89], [7.38, 5.49, 0.04], [7.32, 3.83, 1.96], [7.65, 7.39, 6.97], [7.3, 6.23, 2.37], [3.67, 0.83, 0.0], [2.0, 2.65, 7.91], [8.06, 7.77, 0.77], [5.44, 6.62, 7.59], [6.75, 5.02, 6.25], [6.99, 2.7, 8.27], [4.45, 5.17, 5.74]]}}, "density": {"method": "It's an input.", "g_per_cm3": 3.24}, "pressure": {"method": "The static pressure at that density, in r²SCAN+rVV10 by our DFT code.", "known_error": "It was within 1.5 GPa of VASP's in 19 films. It depends on the quench, and isn't a prediction of a deposited film's stress.", "caution": "Some of these results are doubtful; see the notes after them.", "gpa": 31.9, "notes_on_the_results": {"caution": ["At this density the quenched network is strongly compressed, so the values below aren't those of a film that is free of stress."]}}, "thermal_conductivity": {"method": "Calculated by the harmonic theory of Allen and Feldman, in r²SCAN+rVV10 without spin, by our plane-wave PAW DFT code. That relaxed the cell's atoms again at its volume, to 0.003 eV/Å, and found its force constants by perturbation theory, at 500 eV and the k-point (¼, ¼, ¼). They were interpolated to 4×4×4 wavevectors. The long-ranged forces of the Born charges are left out in this cell, and the levels there are smeared by 0.05 eV. A mode's diffusivity sums its couplings to the others by the heat flux, and we gave that sum's delta function a Gaussian's standard deviation of 2.6 meV, which is four spacings of the lower half of the modes. The modes have Bose–Einstein statistics, and the structure is frozen at every temperature. Anharmonicity, the long free paths of sound waves, any electrons' heat and a film's interfaces are left out.", "known_error": "It failed its check, and can read far too low. For 17 films of silicon nitride, silicon and carbon at room temperature, it gave a median 0.7 of the measured value, and 0.4 to 1.0 for eight in ten. It told them apart no better than one constant does. Hydrogenated silicon came out at a third of the measured value, and a bulk diamond-like carbon at under a tenth. Three carbon films read 0.8 to 1.5 at room temperature, and 0.4 to 0.9 at 100 K.", "cautions": ["Some of these results are doubtful; see the notes after them."], "at_300_k_w_per_m_k": 2.27, "along_x_y_and_z_at_300_k_w_per_m_k": [2.35, 2.31, 2.16], "by_temperature_w_per_m_k": {"100 K": 0.498, "150 K": 0.979, "200 K": 1.47, "250 K": 1.91, "300 K": 2.27, "400 K": 2.81, "500 K": 3.15, "600 K": 3.38}, "notes_on_the_results": {"cautions": ["In this cell, halving or doubling the Gaussian changes the value at 300 K by 15%.", "In this cell, halving or doubling the Gaussian changes the value at 100 K by 46%.", "Its response to a field was very uneven, or off by over 10% by the program's estimate, so it was run again without the field."]}}, "run_times": ["r²SCAN+rVV10 relaxation, perturbation theory with a field and Allen–Feldman sums in our DFT code (101 atoms): 335 s on 16 vCPUs (AMD EPYC).", "r²SCAN+rVV10 relaxation, perturbation theory and Allen–Feldman sums in our DFT code (101 atoms): 271 s on 16 vCPUs (AMD EPYC)."]}